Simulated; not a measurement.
{"formula": "Mo2C", "space_group": "Pbcn", "property": "phonon spectrum", "method": {"name": "harmonic phonons by finite displacements in r²SCAN", "program": "The DFT code for the forces and phonopy 4.13 for the interpolation, with our own scripts for the force constants and sums", "known_error": "In our tests on crystals that r²SCAN makes metals without moments, the entropy at 298 K was typically 2% from the measured one and at worst 13% too low (13 crystals), the highest optical frequency at Γ, without any longitudinal shift, typically 4% and at worst 14% (14), and the zone's boundary wasn't tested."}, "notes": ["The force constants are from frozen waves at 8 distinct wavevectors, on a superlattice that is at least 9 Å across.", "The electrons are smeared by 0.15 eV, which weakens any anomaly that comes from the Fermi surface.", "On a superlattice under 10 Å across the displacements may be off by 5% or more, since it has few of the long waves on which they rest.", "The sums over the modes are given whether or not the crystal survives to each temperature, and leave out anharmonicity, thermal expansion and the electrons' part.", "The k-points can move a metal's low modes far: in our tests a denser mesh raised one by half in one metal, and made a large imaginary one real in another.", "An instability that the Fermi surface causes between the calculated wavevectors could be missed, as could a weak one to a uniform strain.", "The Debye temperature is that of a Debye spectrum with the same mean frequency, and can lie far from the usual one, which rests on the sound waves.", "The dispersion's lines are in the reciprocal axes of the conventional cell, and run from Γ up to the wave that doubles the primitive cell. A point with * is interpolated, which is least sure for the lowest branches, and can make a real mode imaginary. On a superlattice under 10 Å across, a low mode with * can be off by half or more, as one was in our test of HfVGe.", "Wavevectors q are in the reciprocal axes of the conventional cell."], "values": {"has_imaginary_modes": false, "highest_frequency_cm-1": 696, "optical_frequencies_at_gamma_cm-1": [137, 140, 141, 157, 162, 163, 166, 178, 179, 181, 188, 188, 193, 195, 196, 206, 217, 238, 248, 254, 316, 591, 594, 603, 604, 609, 634, 640, 652, 660, 664, 674, 696], "frequencies_at_zone_boundary_cm-1": {"q = (0, 1/2, 0)": [103, 103, 115, 115, 139, 139, 158, 158, 162, 162, 180, 180, 185, 185, 194, 194, 200, 200, 214, 214, 216, 216, 295, 295, 584, 584, 601, 601, 639, 639, 643, 643, 655, 655, 682, 682], "q = (1/2, 0, 0)": [106, 106, 110, 110, 137, 137, 146, 146, 176, 176, 176, 176, 187, 187, 187, 187, 202, 202, 208, 208, 256, 256, 266, 266, 590, 590, 594, 594, 625, 625, 628, 628, 660, 660, 672, 672], "q = (0, 0, 1/2)": [113, 113, 118, 118, 138, 138, 149, 149, 180, 180, 181, 181, 184, 184, 193, 193, 195, 195, 211, 211, 224, 224, 283, 283, 590, 590, 593, 593, 618, 618, 636, 636, 657, 657, 682, 682], "q = (1/2, 1/2, 0)": [118, 118, 137, 137, 144, 144, 145, 145, 153, 153, 182, 182, 184, 184, 190, 190, 214, 214, 223, 223, 266, 266, 269, 269, 586, 586, 591, 591, 625, 625, 629, 629, 651, 651, 682, 682], "q = (1/2, 1/2, 1/2)": [128, 128, 128, 128, 146, 146, 146, 146, 172, 172, 172, 172, 185, 185, 185, 185, 196, 196, 196, 196, 268, 268, 268, 268, 601, 601, 601, 601, 640, 640, 640, 640, 675, 675, 675, 675], "q = (1/2, 0, 1/2)": [128, 128, 128, 128, 141, 141, 141, 141, 170, 170, 170, 170, 182, 182, 182, 182, 197, 197, 197, 197, 268, 268, 268, 268, 601, 601, 601, 601, 642, 642, 642, 642, 668, 668, 668, 668], "q = (0, 1/2, 1/2)": [133, 133, 133, 133, 152, 152, 152, 152, 173, 173, 173, 173, 192, 192, 192, 192, 205, 205, 205, 205, 259, 259, 259, 259, 590, 590, 590, 590, 632, 632, 632, 632, 666, 666, 666, 666]}, "dispersion_cm-1": {"(ζ, 0, 0)": {"ζ = 0": [0, 0, 0, 137, 140, 141, 157, 162, 163, 166, 178, 179, 181, 188, 188, 193, 195, 196, 206, 217, 238, 248, 254, 316, 591, 594, 603, 604, 609, 634, 640, 652, 660, 664, 674, 696], "ζ = 1/4*": [68, 68, 106, 126, 128, 142, 146, 155, 156, 171, 183, 183, 183, 184, 186, 195, 201, 202, 202, 211, 235, 254, 265, 298, 593, 594, 597, 600, 611, 630, 632, 652, 653, 660, 670, 689], "ζ = 1/2": [106, 106, 110, 110, 137, 137, 146, 146, 176, 176, 176, 176, 187, 187, 187, 187, 202, 202, 208, 208, 256, 256, 266, 266, 590, 590, 594, 594, 625, 625, 628, 628, 660, 660, 672, 672]}, "(0, ζ, 0)": {"ζ = 0": [0, 0, 0, 137, 140, 141, 157, 162, 163, 166, 178, 179, 181, 188, 188, 193, 195, 196, 206, 217, 238, 248, 254, 316, 591, 594, 603, 604, 609, 634, 640, 652, 660, 664, 674, 696], "ζ = 1/4*": [56, 61, 98, 134, 136, 144, 150, 154, 160, 171, 177, 180, 181, 190, 192, 194, 195, 196, 211, 218, 219, 239, 274, 310, 587, 590, 601, 606, 614, 641, 642, 647, 660, 666, 669, 692], "ζ = 1/2": [103, 103, 115, 115, 139, 139, 158, 158, 162, 162, 180, 180, 185, 185, 194, 194, 200, 200, 214, 214, 216, 216, 295, 295, 584, 584, 601, 601, 639, 639, 643, 643, 655, 655, 682, 682]}, "(0, 0, ζ)": {"ζ = 0": [0, 0, 0, 137, 140, 141, 157, 162, 163, 166, 178, 179, 181, 188, 188, 193, 195, 196, 206, 217, 238, 248, 254, 316, 591, 594, 603, 604, 609, 634, 640, 652, 660, 664, 674, 696], "ζ = 1/4*": [64, 64, 115, 136, 137, 144, 152, 157, 158, 168, 176, 181, 186, 188, 189, 192, 193, 197, 208, 210, 231, 248, 258, 307, 589, 592, 601, 602, 610, 624, 643, 644, 646, 676, 679, 681], "ζ = 1/2": [113, 113, 118, 118, 138, 138, 149, 149, 180, 180, 181, 181, 184, 184, 193, 193, 195, 195, 211, 211, 224, 224, 283, 283, 590, 590, 593, 593, 618, 618, 636, 636, 657, 657, 682, 682]}}, "density_of_states": {"bin_width_cm-1": 40, "percent_of_modes": [0, 1, 4, 18, 25, 10, 7, 2, 0, 0, 0, 0, 0, 0, 10, 9, 13, 2]}, "mean_frequency_cm-1": 332, "mean_frequency_by_element_cm-1": {"Mo": 193, "C": 610}, "debye_temperature_of_the_mean_frequency_K": 636, "widest_gap_cm-1": 268, "branch_groups": [{"branches": 24, "range_cm-1": [0, 316], "kinetic_energy_percent": {"Mo": 97}}, {"branches": 12, "range_cm-1": [584, 696], "kinetic_energy_percent": {"C": 95}}], "zero_point_energy_meV_per_atom": 61.7, "vibrational_free_energy_meV_per_atom": {"50 K": 62, "100 K": 60, "200 K": 49, "298 K": 31, "600 K": -63, "1000 K": -243}, "vibrational_entropy_J_per_K_mol_atoms": {"50 K": 1.0, "100 K": 5.5, "200 K": 14.6, "298 K": 21.7, "600 K": 36.9, "1000 K": 49.1}, "isochoric_heat_capacity_J_per_K_mol_atoms": {"50 K": 3.2, "100 K": 9.9, "200 K": 16.2, "298 K": 19.6, "600 K": 23.2, "1000 K": 24.3}, "isochoric_specific_heat_at_298_K_J_per_g_K": 0.288, "mean_on_site_force_constant_N_per_m": {"Mo": 250, "C": 271}, "rms_displacement_along_one_axis_at_298_K_Å": {"Mo": 0.056, "C": 0.062}, "rms_displacement_along_one_axis_at_0_K_Å": {"Mo": 0.032, "C": 0.051}, "rms_displacement_by_axis_at_298_K_Å": {"Mo": {"a": 0.056, "b": 0.057, "c": 0.054}, "C": {"a": 0.067, "b": 0.06, "c": 0.06}}}, "measured": ["Measured: Debye temperature 559 K (polycrystal, from elastic constants, ultrasonic pulse-echo).", "Measured: Debye temperature 473 K (α-Mo2C, orthorhombic, calorimetric, carbon ordered, low-temperature heat capacity).", "Measured on Mo2C (phase not stated): heat capacity 14.55 cal/(mol K), or 20.29 J/(K·mol of atoms) (293 K).", "Measured on Mo2C (phase not stated): heat capacity 60.18 J/(mol K), or 20.06 J/(K·mol of atoms) (298.15 K).", "Measured: standard entropy 65.8 J/(mol K) (orthorhombic, 298 K).", "Measured: standard entropy 65.8 J/(mol K), or 21.9 J/(K·mol of atoms) (orthorhombic, 298 K)."], "structure": {"cell": {"a": 4.722, "b": 6.056, "c": 5.209}, "sites": [["Mo", "8d", 0.2455, 0.1223, 0.0794], ["C", "4c", 0, 0.3776, 0.25]], "relaxed_in": "r²SCAN", "starting_structure": "a calculated one from the Materials Project"}, "ground_state": {"method": "r²SCAN", "program": "dft", "energy_above_hull_meV_per_atom": 0, "magnetic_order": "none"}, "notes_on_the_results": {"notes": ["The zone's boundary is listed only where a wave doubles the cell. The softest mode there has 96% of its kinetic energy on Mo. Mo moves furthest."]}, "run_times": {"this_property": ["r²SCAN single point (12 atoms, 432 k-points): 15 s on 4 vCPUs (AMD EPYC).", "r²SCAN single point, 45 runs: from 15 s (12 atoms, 432 k-points) to 81 s (24 atoms, 216 k-points) on 16 vCPUs, summing to 27 min.", "phonopy, phonon spectrum and thermal properties from given force constants (12 atoms): 2 s on 4 vCPUs (Intel Xeon).", "phonopy, phonon density of states from given force constants (12 atoms): 2 s on 4 vCPUs (Intel Xeon).", "phonopy, phonon dispersion from given force constants (12 atoms): 2 s on 4 vCPUs (Intel Xeon).", "Together these used 7.3 vCPU-hours."]}}